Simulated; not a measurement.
{"formula": "Ba4AgAuO6", "space_group": "Cmcm", "property": "point defect", "of": {"defect": "interstitial Au"}, "method": {"name": "HSE06 supercell at one k-point, with the atoms held where r²SCAN left them after a search in PBEsol, and corrected for its size", "program": "VASP 6.6.1, with our DFT code for the band gap and the permittivities, and pydefect 0.10.1 for the correction"}, "notes": ["Charges from +3 to −3 were calculated, in a supercell of 72 atoms whose images lie 10.9 Å apart. There, at one mean-value k-point, away from Γ, VASP relaxed 15 defect structures with PBEsol, and then, with r²SCAN, the best at each charge that the defect held. A relaxation stops, often at its first step in the second functional, once it is predicted to gain under 4 meV more in the first or 8 meV in the second, and that gain is counted. One that runs out of steps may have up to 50 meV left. The size correction (after Kumagai and Oba) uses a static permittivity of 12 to 20 by axis.", "A charge more negative than −1 would be unusual for this defect, and isn't counted. Its last electrons may be trapped on the host's atoms beside it.", "Where Au has a partly filled d or f shell, its levels are less sure, since its structures and spins come from semilocal functionals, and a hybrid too can misplace such a shell.", "Each charge's spin was chosen at a k-point that splits degenerate levels, and in PBEsol unless another came close there, so a higher one may be the true one. Only its likeliest places were calculated, so a lower one may have been missed. Only the nearest neighbours are listed, so longer bonds may be left out.", "The remaining notes are on the crystal's structure and ground state.", "r²SCAN puts Cu's and Ag's filled d levels too high, so such a compound's gap is typically 0.8 to 1.5 eV too narrow, and can close."], "caution": "Some of these results are doubtful; see the notes after them.", "values": {"host_band_gap_eV": 3.06, "stable_charges": [1, 0, -1], "further_charges_may_be_stable": true, "transition_levels": [{"charges": "+1/0", "above_valence_band_eV": 2.03, "below_conduction_band_eV": 1.03}, {"charges": "0/-1", "above_valence_band_eV": 2.12, "below_conduction_band_eV": 0.94}]}, "structure": {"cell": {"a": 13.258, "b": 5.807, "c": 11.431}, "sites": [["Ag", "4c", 0, 0.4052, 0.25], ["Ba", "8e", 0.3536, 0, 0], ["Ba", "8g", 0.1457, 0.9338, 0.25], ["Au", "4a", 0, 0, 0], ["O", "8e", 0.1538, 0, 0], ["O", "8f", 0, 0.27, 0.6089], ["O", "8g", 0.1598, 0.4022, 0.25]], "relaxed_in": "r²SCAN", "starting_structure": "a measured one from the Crystallography Open Database"}, "ground_state": {"method": "r²SCAN", "program": "our DFT code", "energy_above_hull_meV_per_atom": 0, "magnetic_order": "none"}, "notes_on_the_results": {"notes": ["VASP then ran HSE06 on five of the defect's structures and on the perfect cell, with the atoms held. Those are the states that were stable in r²SCAN or might become so, with any other spin that lay lowest in PBEsol but that neither of the two could hold, and the hybrid hasn't tested any other charge. The valence-band top is the perfect cell's highest level, moved by r²SCAN's step from its k-point to the true top, and the gap of 3.1 eV is HSE06's by our DFT code. These values leave out spin–orbit coupling, which hardly changes the ground state's gap.", "The study in r²SCAN has these doubts. At a charge of −3, but for the move of the conduction-band bottom to HSE06's, electrons are bound hardly more deeply than in the perfect crystal, if at all, and may lie on the host. So that charge isn't counted. Whether a charge more negative than −1 is stable isn't known, since that turns on an energy that this method can't give. The hybrid ran only on its structures, so a level beside a charge of −3 isn't settled here either.", "As the Fermi level rises through the gap, the defect's charge seems to go from +1 to 0, then −1, then −3. (+1/0) lies 2.03 eV above the valence-band top and 1.03 eV below the conduction-band bottom. (0/−1) lies 2.12 eV above the valence-band top and 0.94 eV below the conduction-band bottom. (−1/−3) isn't settled, and came out 2.48 eV above the valence-band top and 0.58 eV below the conduction-band bottom. It takes more than one electron at once (negative U), and there the charge −2 lies 0.14 eV higher.", "Counting from the valence-band top, the study from r²SCAN's energies, in the same gap, has (+1/0) at 2.08 eV; (0/−1) at 2.24 eV; (−1/−3) at 2.54 eV. Not all of that study's levels are settled.", "At a charge of +1, it has 2 O at 1.99 to 2.05 Å, and 2 Ba atoms have moved 0.7 Å away from it. At a charge of 0, with one unpaired electron and 65% of the atoms' spin on one Au and one O, it has 2 O at 2.03 Å. At a charge of −1, it has 2 O at 2.01 to 2.06 Å, and 2 Ba atoms have moved 0.7 to 0.8 Å away from it. At a charge of −3, it has 2 O at 2.02 to 2.06 Å, and one Ba atom has moved 0.9 Å away from it.", "The charge 0 is stable by only 0.05 eV, which is within this method's error, so it may not be stable at all. In the study in r²SCAN, the last electron at a charge of −1 is bound hardly more deeply, if at all, than one that traps itself in the perfect crystal, which gains 0.78 eV with its self-interaction avoided. So it may belong or pass to the host, and that charge may not be stable. HSE06 often makes so wide a gap too narrow, by a few tenths of an eV or, in the widest, by over 2 eV, so levels may lie further from one edge or both than is given, and one just inside the true gap may be missed."], "on_the_method": {"known_error": "This sort of defect wasn't checked systematically, but donors' levels deeper than 0.1 eV were 0.3 eV from measured ones on average, and anion vacancies' 0.5 eV."}}, "run_times": {"this_property": ["Our DFT code, r²SCAN single point (24 atoms, 24 k-points): 23 s on 4 vCPUs (AMD EPYC).", "Our DFT code, HSE06 single point with band energies (24 atoms, 24 k-points, bands at 5 k-points): 4.9 min on 16 vCPUs (AMD EPYC).", "Our DFT code, r²SCAN single point with band energies (24 atoms, 75 k-points, bands at 4 k-points): 11 s on 16 vCPUs (AMD EPYC).", "Our DFT code, r²SCAN DFPT Γ-point phonons, permittivity and Born charges with their ground state (24 atoms, 40 k-points, further k-points of its own for the field's response): 8.4 min on 16 vCPUs (Intel Xeon).", "pydefect, finite-size charge corrections, 21 runs: 1 to 4 s each on 4 vCPUs (AMD EPYC), summing to 52 s.", "Its runs, timed or not, include those on the perfect crystal, and the semilocal search for the defect's structures."]}}